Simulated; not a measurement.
{"formula": "Ag2MnSe3", "space_group": "C2/c", "property": "band gap", "method": {"name": "HSE06, without phonons or spin–orbit coupling", "program": "dft", "known_error": "In our tests HSE06 left no gap in two magnets that are measured to have one of about 1 eV or more."}, "notes": ["The calculation keeps the crystal's symmetry, so it could miss a gap that needs orbitals or charges to order, or atoms to pair.", "The remaining notes are on the crystal's structure and ground state.", "Without a U, r²SCAN can turn an insulating sulfide or selenide with moments into a metal, as r²SCAN did GaV₄S₈ in our tests, though most such metals had no gap in HSE06 either.", "r²SCAN can give a metal moments that are too large, or that the real one lacks, and can choose the wrong order."], "caution": "The crystal's structure or ground state is in some doubt; see the notes after the results.", "values": {"band_gap_eV": 0.0}, "structure": {"cell": {"a": 11.545, "b": 6.772, "c": 7.007, "beta": 106.43}, "sites": [["Ag", "8f", 0.1631, 0.1303, 0.5579], ["Mn", "4e", 0, 0.5883, 0.25], ["Se", "4e", 0, 0.9615, 0.25], ["Se", "8f", 0.1516, 0.469, 0.0789]], "relaxed_in": "r²SCAN", "starting_structure": "a calculated one from the Alexandria database"}, "ground_state": {"method": "r²SCAN", "program": "dft", "energy_above_hull_meV_per_atom": 70, "band_gap_eV": 0.0, "magnetic_order": "ferromagnetic"}, "notes_on_the_results": {"notes": ["Neither spin has a gap at the Fermi level in HSE06.", "The remaining notes are on the crystal's structure and ground state.", "The crystal's relaxation moved far from the starting structure."]}, "run_times": {"this_property": ["HSE06 single point with band energies, 2 runs (12 atoms, 4×4×4 k-mesh, bands at 8 k-points, spin-polarised): 2.4 to 4.3 min each on 16 vCPUs (Intel Xeon).", "PBEsol+U single point, 2 runs (12 atoms, 15 k-points, spin-polarised): 9 to 11 s each on 4 vCPUs (Intel Xeon).", "PBEsol+U search for the lowest filling of the orbitals (12 atoms, 15 k-points, spin-polarised, light settings): 30 s on 4 vCPUs (Intel Xeon).", "Together these used 1.8 vCPU-hours."]}}